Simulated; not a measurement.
{"fragment": "SiHCl3", "formula": "SiHCl3", "face": "Rh(100)", "about": "Part of a network of reactions for the thermal atomic layer deposition of Rh on itself. The slab was cut from the crystal at rev-vdW-DF2's lattice (a = 3.811 Å), and is 7.6 Å thick, with its lowest 60% of atoms held. In rev-vdW-DF2 its surface energy is 14% above that of the lowest face that was tried, (111). In rev-vdW-DF2's tests of this slab with Cl, CO and an adatom, a finer k-mesh than the energies' moved an energy of adsorption by up to 0.01 eV (0.6%), a wider cell (where the site was the same) by 0.007 eV (0.4%), and more held layers by 0.02 eV (1.1%), where the percentages are of those energies' mean size.", "method": "Plane-wave PAW DFT. rev-vdW-DF2 made the structures and vibrations, from starts that learned potentials proposed, and r²SCAN+rVV10, optB88-vdW and RPBE are single points on those structures. optB88-vdW is close kin to rev-vdW-DF2, so their agreement shows little, and RPBE has no dispersion, so it binds large fragments too weakly. A star marks what is adsorbed. Each fragment is alone in its cell on a clean face, where a film that grows is crowded and rough. Energies are electronic, with no zero-point energy unless they say so. The slab is Rh80, with its lowest 48 atoms held, in a cell of 1.16 nm² by 25 Å, with a dipole correction. Its k-mesh is 2×2 shifted for structures and 3×3 for energies, which are extrapolated from a Gaussian smearing of 0.2 eV. Each energy had a search for lower electronic states. rev-vdW-DF2's also tested for a magnet, and the other methods have spin only where it found one. Free molecules and solids were relaxed in rev-vdW-DF2 too, in cells and meshes of their own, and each method has one cutoff for them and the slab. Atoms count as bonded within 1.22 times the sum of their covalent radii plus 0.1 Å, and hollows of different stacking aren't told apart. Wavenumbers are with the slab held still, so by the reduced mass the stretch of a bond to one of its atoms is too low, by up to about half where that atom is much the lighter.", "search": "The learned potential PET-MAD relaxed 112 starts, which were made by bringing the free molecule down onto the face, so a form that lies behind a barrier isn't among them. It then tried 64 changes to the lowest. Another learned potential relaxed 144 more starts. DFT relaxed 5 of the proposed structures.", "known_errors": ["Against 9 binding energies of H, O and small molecules on Ru, Rh and Ir, derived from measurements, the mean absolute error was 0.33 eV (29% of the mean size) in rev-vdW-DF2, 0.49 (43%) in r²SCAN+rVV10, 0.33 (29%) in optB88-vdW and 0.29 (25%) in RPBE. In rev-vdW-DF2, all of them were too strong. RPBE's error is mostly that of NH₃ and two alkanes, which it binds too weakly or not at all. In rev-vdW-DF2, 7 differences between them of over 0.2 eV (0.61 on average) were 25% off, and 100% had the right sign. So rev-vdW-DF2 missed our pass mark (0.2 eV and 25%, with differences under 50% off and 85% right in sign). Trends between faces are barely tested. No measured case had a halogen, a precursor or a large ligand, or was on Mo or a compound.", "A random 75 early fragments were searched again, about three times as hard and from another seed. In rev-vdW-DF2 that found a state over 0.1 eV lower (3% of a mean formation energy) in 6 of them, by at most 0.8 eV. The larger ones among them had had about 50 to 65 starts on PET-MAD, where later ones have 112."], "first_starts_that_became_something_else_on_PET-MAD": {"SiCl* + 2 Cl* + H*": 46, "SiCl3* + H*": 17, "SiCl2* + Cl* + H*": 7}, "adsorption_energy_eV": {"reaction": "SiHCl3(g) → SiHCl3*", "rev-vdW-DF2": -0.62, "r²SCAN+rVV10": -0.87, "optB88-vdW": -0.7, "RPBE": 0.59, "range": "1.46 eV, 210% of their mean size (0.25 eV without RPBE)", "signs": "differ, but only by RPBE's"}, "formation_energy_eV": {"reaction": "3 HCl(g) + SiH4(g) → SiHCl3* + 3 H2(g)", "rev-vdW-DF2": -3.04, "r²SCAN+rVV10": -3.41, "optB88-vdW": -3.2, "RPBE": -1.55, "range": "1.86 eV, 66% of their mean size (0.37 eV without RPBE)", "signs": "agree"}, "desorption": {"about": "Whole, by detailed balance with an ideal gas, assuming that every collision sticks with no barrier, on 15 sites a nm². It may react sooner. The adsorbate's atoms vibrate harmonically on a rigid slab, with imaginary modes and those under 50 cm⁻¹ raised to that, which understates the entropy of what is loosely bound.", "°C": [200, 300, 400], "rev-vdW-DF2_zero_point_change_on_adsorbing_eV": 0.0, "free_energy_of_adsorption_at_10_Pa_eV": {"rev-vdW-DF2": [0.57, 0.81, 1.04], "r²SCAN+rVV10": [0.32, 0.55, 0.78], "optB88-vdW": [0.49, 0.73, 0.96]}, "log10_rate_constant_per_s": {"rev-vdW-DF2": [10.0, 10.9, 11.6], "r²SCAN+rVV10": [7.2, 8.7, 9.6], "optB88-vdW": [9.1, 10.2, 10.9], "range": [2.8, 2.2, 2.0]}, "unbound_at_this_structure_or_too_weakly_bound_for_a_rate_in": ["RPBE"]}, "in_rev-vdW-DF2": {"bonded": "Cl to 1 Rh (×3)", "bonds_to_the_slab_Å": {"Cl1–Rh(s)": [2.68], "Cl4–Rh(s)": [2.82], "Cl5–Rh(s)": [2.67]}, "own_bonds_Å": {"Cl1–Si2": 2.06, "Si2–H3": 1.48, "Si2–Cl4": 2.05, "Si2–Cl5": 2.06}, "bader_charge_e": 0.03, "bader_charges_e": {"Cl1": -0.71, "Si2": 2.77, "H3": -0.61, "Cl4": -0.72, "Cl5": -0.71}, "work_function_eV": {"clean": 5.37, "with_it": 4.4}, "d_band_centre_of_the_bonded_atoms_when_clean_eV": -1.69, "largest_move_of_a_slab_atom_Å": 0.06, "wavenumbers_cm-1": "24 31 33 41 63 72 154 161 217 436 524 538 716 720 2228", "structure_Å": "Cl1 0.00 0.00 2.70; Si2 -0.53 1.87 3.40; H3 -0.58 1.82 4.88; Cl4 0.86 3.24 2.78; Cl5 -2.39 2.40 2.70; Rh(s) 0.43 0.09 0.06; Rh(s) 0.43 2.81 0.03; Rh(s) -2.29 2.80 0.06"}, "doubts": ["Some of these results are doubtful; see the notes after them."], "notes_on_the_results": {"doubts": ["In DFT 2 of its 5 starts didn't stay whole, and the lowest of those became SiCl* + 2 Cl* + H*, so this minimum may be a high and short-lived one, whose energy is no guide to how strongly the face binds it."]}, "run_times": ["a search for a fragment's poses with the learned potential PET-MAD (85 atoms): 821 s on 16 vCPUs (AMD EPYC).", "relaxations with a learned potential, and not DFT (85 atoms): 28 s on one shared H100.", "rev-vdW-DF2 relaxation of a slab, 6 runs (80 to 85 atoms): 67 to 1,214 s each on 16 vCPUs (AMD EPYC, Intel Xeon).", "rev-vdW-DF2 single point on a slab, with a search for lower electronic states, 3 runs (80 to 85 atoms): 36 to 528 s each on 16 vCPUs (AMD EPYC, Intel Xeon).", "r²SCAN+rVV10 single point on a slab, with a search for lower electronic states, 2 runs (80 to 85 atoms): 157 to 218 s each on 16 vCPUs (AMD EPYC).", "optB88-vdW single point on a slab, with a search for lower electronic states, 2 runs (80 to 85 atoms): 129 to 139 s each on 16 vCPUs (Intel Xeon).", "RPBE single point on a slab, with a search for lower electronic states, 2 runs (80 to 85 atoms): 79 to 153 s each on 16 vCPUs (Intel Xeon).", "rev-vdW-DF2 force constants of an adsorbate by finite differences in the DFT code (85 atoms): 628 s on 16 vCPUs (AMD EPYC)."]}